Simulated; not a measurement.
{"formula": "Cd2MnBr6", "space_group": "P-31m", "property": "effective masses", "method": {"name": "r²SCAN+U+rVV10 without spin–orbit coupling or phonons, as the bare bands' conductivity masses, averaged over each edge's carriers at 300 K", "program": "The DFT code and BoltzTraP2 26.3.1"}, "notes": ["A carrier's mass is the harmonic mean over directions.", "The distance to the next band is the least at one k-point, among the states within 0.1 eV of the edge.", "The masses are averaged over magnetic domains.", "The moments are held in their order, which a real crystal may have lost at 300 K. Another order, even of nearly the same energy, can halve or double a heavy mass.", "These masses can depend strongly on the U, and with the same U two codes differed by a quarter in one of our tests. Real carriers in such a crystal may hop as small polarons, which are left out.", "The remaining notes are on the crystal's structure and ground state.", "In our tests on five chlorides and bromides, the gap in r²SCAN with a U was up to 1.5 eV too narrow.", "r²SCAN+U+rVV10 can choose the wrong magnetic order, or give one to a crystal that really has none."], "caution": "Some of these results are doubtful; see the notes after them.", "structure": {"cell": {"a": 6.827, "c": 6.275}, "sites": [["Cd", "2c", "1/3", "2/3", 0], ["Mn", "1a", 0, 0, 0], ["Br", "6k", 0.3251, 0, 0.2471]], "relaxed_in": "r²SCAN+U+rVV10 (U = 1.7 eV on Mn)", "starting_structure": "a calculated one, made by putting other elements into a structure from the Materials Project or the Crystallography Open Database and relaxing it with the learned potential PET-OMat"}, "values": {"electron_mass_mₑ": 0.33, "electron_masses_by_direction_mₑ": {"in the ab plane": 0.31, "along c": 0.38}, "electron_density_of_states_mass_mₑ": 0.32, "effective_density_of_conduction_states_at_300_K_per_cm3": 4.6e+18, "distance_to_the_next_conduction_band_of_its_spin_eV": 0.61, "hole_mass_mₑ": 3.6, "hole_masses_by_direction_mₑ": {"in the ab plane": 3.9, "along c": 3.2}, "hole_density_of_states_mass_mₑ": 7.7, "effective_density_of_valence_states_at_300_K_per_cm3": 5.4e+20, "distance_to_the_next_valence_band_of_its_spin_eV": 0.0}, "ground_state": {"method": "r²SCAN+U+rVV10", "program": "dft", "energy_above_hull_meV_per_atom": 3, "magnetic_order": "antiferromagnetic"}, "notes_on_the_results": {"notes": ["The magnetic cell is twice as large as the crystal's primitive cell. That folds the bands, so the next band can be the same one, brought from another wavevector."], "on_the_method": {"known_error": "We have no test on magnets or on bands as narrow as its holes', whose masses depend strongly on the functional and the U, and whose real carriers often hop as small polarons."}}, "run_times": {"this_property": ["r²SCAN+U+rVV10 single point with band energies, 7 runs (18 atoms, 96 k-points, spin-polarised): from 25 s (bands at 1 k-point) to 2.8 min (bands at 320 k-points) on 16 vCPUs, summing to 8.5 min.", "BoltzTraP2, band interpolation and Boltzmann transport (18 atoms, 14 bands, 571 irreducible k-points): 18 s on 4 vCPUs (Intel Xeon).", "Together these used 2.3 vCPU-hours."]}}